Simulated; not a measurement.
{"formula": "ScGa7N8", "space_group": "Cm", "property": "point defect", "of": {"defect": "V on Sc's site"}, "method": {"name": "r²SCAN supercell at one k-point, searched from several starting structures in PBEsol, corrected for its size, and set against HSE06's band edges, with the energies of the states that are stable or nearly so from a larger supercell of 128 atoms", "program": "VASP 6.6.1, with our DFT code for the band edges and the permittivity, and pydefect 0.10.1 for the correction", "known_error": "Twenty-nine levels of Ti to Cu, nearly all in tetrahedral semiconductors, were 0.2 eV from measured ones on average, but both in gaps of over 3.5 eV were 0.8 too high; formation energies were 0.5 eV off for Schottky and Frenkel pairs, nearly all in halides, and a like calculation of neutral oxygen vacancies was 0.8 eV off; those tests had no larger supercell."}, "notes": ["Charges from +2 to 0 were calculated, in a supercell of 64 atoms whose images lie 10.0 Å apart. There, at one mean-value k-point, away from Γ, VASP relaxed 14 defect structures with PBEsol, and then, with r²SCAN, the best at each charge that the defect held. A relaxation stops, often at its first step in the second functional, once it is predicted to gain under 4 meV more in the first or 8 meV in the second, and that gain is counted. One that runs out of steps may have up to 50 meV left. The size correction (after Kumagai and Oba) uses a static permittivity of 10.1 to 11.2 by axis.", "The remaining notes are on the crystal's structure and ground state.", "The gap in r²SCAN is typically 20 to 30% too narrow, by our tests."], "caution": "Some of these results are doubtful; see the notes after them.", "values": {"host_band_gap_eV": 3.38, "stable_charges": [2, 1, 0], "further_charges_may_be_stable": true, "transition_levels": [{"charges": "+2/+1", "above_valence_band_eV": 1.7, "below_conduction_band_eV": 1.68}, {"charges": "+1/0", "above_valence_band_eV": 2.33, "below_conduction_band_eV": 1.05}], "formation_energy_with_fermi_level_at_valence_band_top_eV": {"+2": -3.79, "+1": -2.09, "0": 0.25}, "formation_energy_with_fermi_level_in_mid_gap_eV": -0.4, "growth_for_these_energies": {"favours_the_defect": "most", "chemical_potentials_from_elements_at_0_K_eV": {"V": -1.68, "Sc": -3.33}, "in_equilibrium_with": ["the phases into which the crystal would decompose, in its place", "solid GaN from the Materials Project", "solid VN from the Materials Project"]}, "unpaired_electrons": {"+2": 0, "+1": 1, "0": 2}, "capture_of_a_carrier": {"charge_before": 1, "captures": "hole", "zero_phonon_line_eV": 1.7, "relaxation_energy_eV": 0.55, "mean_phonon_energy_meV": 81, "huang_rhys_factor": 6.8, "classical_barrier_to_nonradiative_capture_eV": 0.6, "emission_peak_if_radiative_eV": 1.15, "emission_width_at_300_K_eV": 0.52}}, "structure": {"cell": {"a": 10.434, "b": 6.445, "c": 7.64, "beta": 133}, "sites": [["Sc", "2a", 0, 0, 0], ["Ga", "2a", 0.0884, 0, 0.6671], ["Ga", "2a", 0.504, 0, 0.0043], ["Ga", "2a", 0.5812, 0, 0.6645], ["Ga", "4b", 0.2518, 0.2526, 0.5012], ["Ga", "4b", 0.338, 0.248, 0.1709], ["N", "2a", 0.1984, 0, 0.9997], ["N", "2a", 0.2771, 0, 0.6679], ["N", "2a", 0.6937, 0, 0.0023], ["N", "2a", 0.7623, 0, 0.6538], ["N", "4b", 0.027, 0.2599, 0.1763], ["N", "4b", 0.4406, 0.2518, 0.5021]], "relaxed_in": "r²SCAN", "starting_structure": "an ordered model of a disordered alloy, made by putting other elements into a structure from the Materials Project or the Crystallography Open Database and relaxing it with the learned potential PET-OMat"}, "ground_state": {"method": "r²SCAN", "program": "our DFT code", "energy_above_hull_meV_per_atom": 71, "magnetic_order": "none"}, "notes_on_the_results": {"notes": ["Aligned by the mean electrostatic potential, HSE06's valence-band top lies 0.53 eV below r²SCAN's, and its conduction-band bottom 0.28 eV above r²SCAN's, whose gap is 2.56 eV with the supercell's settings. Unless it is said below, a deep level stays put while those edges move, so its depth changes by that edge's shift.", "With r²SCAN, VASP also relaxed the states that are stable or nearly so in a larger supercell, of 128 atoms whose images lie 12.3 Å apart, and corrected them likewise. That changed their energies by +0.07 eV at +2, +0.03 eV at +1 and 0.00 eV at 0. The results include those changes, while the structures, the relaxation that follows a capture and any other state's energy are the first cell's. Counting from the valence-band top, the first cell alone gave (+2/+1) at 1.74 eV; (+1/0) at 2.36 eV.", "At a charge of +2, it has 4 N at 1.83 Å, where Sc had 4 N at 2.04 to 2.07 Å. At a charge of +1, with one unpaired electron and 87% of the atoms' spin on one V, it has 4 N at 1.89 to 1.92 Å, where Sc had 4 N at 2.04 to 2.07 Å. At a charge of 0, with two unpaired electrons and 91% of the atoms' spin on one V, it has 4 N at 1.95 to 2.00 Å, where Sc had 4 N at 2.04 to 2.07 Å.", "These energies put the crystal 71 meV per atom above its competing phases of other formulas, so it is taken as level with them, which narrows the chemical potentials' range or fixes them.", "At a charge of +1 the defect can capture a hole from the valence-band top, which frees 1.70 eV. The atoms then move, by 1.0 amu^½ Å in mass-weighted distance, and give 0.55 eV to phonons, so the emission peaks at 1.15 eV. Of that relaxation, 0.19 eV is the correction for the cell's size, mostly for the ions' polarisation beyond it. The motion and its forces are only those within the cell. By the forces that set off that motion, the phonons' mean energy is 81 meV, and so the Huang–Rhys factor is 6.8. That makes the band 0.50 eV wide at half its height in the cold, and 0.52 eV at 300 K. The two states' parabolas cross 0.60 eV up, which is the classical barrier to capture without light. Any error in HSE06's gap passes into these energies. Stiff modes rule the phonons' mean energy, so the Huang–Rhys factor is a lower bound. This isn't the light of a transition within V's own d or f shells, which wasn't calculated. In our tests in GaN, this method's emission peaks were 0.15 to 0.9 eV too low.", "Where V has a partly filled d or f shell, its levels are less sure, since r²SCAN misplaces such a shell. No run was made at a negative charge, since the search stops where PBEsol shows no level of the defect's own for more electrons, so such a state isn't ruled out.", "N₂ is taken as no richer than at 1000 K and 1 bar, and all else is at 0 K. With the Fermi level less than 2.09 eV above the valence-band top its energy is below zero, so it would form until it had pushed the Fermi level back. No growth is in equilibrium with so unstable a crystal. Its own atoms' chemical potentials are on average 0.07 eV higher than those that are used, and one element's may be several times that, which would shift the formation energies, but not the levels.", "Only the nearest neighbours are listed, so longer bonds may be left out. HSE06 often makes so wide a gap too narrow, by a few tenths of an eV or, in the widest, by over 2 eV, so levels may lie further from one edge or both than is given, and one just inside the true gap may be missed. The edges' error also passes into the formation energies of charged states, and of those with a shallow or localised carrier."]}, "run_times": {"this_property": ["Our DFT code, r²SCAN single point (16 atoms, 45 k-points): 11 s on 4 vCPUs (Intel Xeon 6975P-C).", "Our DFT code, HSE06 single point with band energies (16 atoms, 45 k-points, bands at 5 k-points): 92 s on 16 vCPUs (AMD EPYC).", "Our DFT code, r²SCAN single point with band energies (16 atoms, 100 k-points, bands at 4 k-points): 21 s on 4 vCPUs (AMD EPYC).", "Our DFT code, r²SCAN DFPT Γ-point phonons, permittivity and Born charges with their ground state (16 atoms, 96 k-points, further k-points of its own for the field's response): 2.6 min on 4 vCPUs (AMD EPYC 9R45).", "pydefect, finite-size charge corrections, 11 runs: 2 to 3 s each on 4 vCPUs, summing to 24 s.", "Its runs, timed or not, include those on the perfect crystal, and any on an element, but not those behind its hull of competing phases."]}}